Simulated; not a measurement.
{"formula": "Zn2V3O8", "space_group": "R-3m", "property": "effective masses", "method": {"name": "r²SCAN+U without spin–orbit coupling or phonons, as the bare bands' conductivity masses, averaged over each edge's carriers at 300 K", "program": "The DFT code and BoltzTraP2 26.3.1"}, "notes": ["A carrier's mass is the harmonic mean over directions.", "The distance to the next band is the least at one k-point, among the states within 0.1 eV of the edge.", "The moments are held in their order, which a real crystal may have lost at 300 K. Another order, even of nearly the same energy, can halve or double a heavy mass.", "Values are capped at 50 mₑ. A heavier mass is only rough, and the interpolation's noise can make it far too light.", "These masses can depend strongly on the U, and with the same U two codes differed by a quarter in one of our tests. Real carriers in such a crystal may hop as small polarons, which are left out.", "The remaining notes are on the crystal's structure and ground state.", "r²SCAN+U can choose the wrong magnetic order, or give one to a crystal that really has none.", "A U can give moments to a compound with one d electron that really has none, as it does the metal SrVO₃, and VO₂, whose ions really pair."], "caution": "Some of these results are doubtful; see the notes after them.", "values": {"electron_mass_mₑ": 8.5, "electron_masses_by_direction_mₑ": {"in the ab plane": 5.7, "along c": "over 50"}, "electron_density_of_states_mass_mₑ": 11, "effective_density_of_conduction_states_at_300_K_per_cm3": 9.2e+20, "distance_to_the_next_conduction_band_of_its_spin_eV": 0.0, "hole_mass_mₑ": 4.0, "hole_masses_by_direction_mₑ": {"in the ab plane": 2.7, "along c": "over 50"}, "hole_density_of_states_mass_mₑ": 11, "effective_density_of_valence_states_at_300_K_per_cm3": 9.1e+20, "distance_to_the_next_valence_band_of_its_spin_eV": 0.0}, "structure": {"cell": {"a": 5.85, "c": 14.28}, "sites": [["Zn", "6c", 0, 0, 0.3809], ["V", "9d", 0.5, 0, 0.5], ["O", "6c", 0, 0, 0.2434], ["O", "18h", 0.1561, 0.8439, 0.0989]], "relaxed_in": "r²SCAN+U (U = 1 eV on V)", "starting_structure": "a calculated one from the Alexandria database"}, "ground_state": {"method": "r²SCAN+U", "program": "dft", "energy_above_hull_meV_per_atom": 68, "magnetic_order": "antiferromagnetic"}, "notes_on_the_results": {"notes": ["Electrons: 5.74 mₑ in the ab plane and 210 along c, with a harmonic mean of 8.49. Their density-of-states mass, with all bands and valleys, is 11.1 mₑ. Two bands of one spin meet at the edge.", "Holes: 2.71 mₑ in the ab plane and 97 along c, with a harmonic mean of 4.01. Their density-of-states mass, with all bands and valleys, is 10.9 mₑ. At the edge's own wavevector, the next band of its spin lies 0.09 eV lower. Among the states within 0.1 eV of the edge, that vertical distance falls to zero.", "The gap of these bands, 1.13 eV, is well under HSE06's, 2.65, but HSE06 can overstate the gaps of such compounds, so either may be the nearer.", "The magnetic cell is twice as large as the crystal's primitive cell. That folds the bands, so the next band can be the same one, brought from another wavevector.", "The remaining notes are on the crystal's structure and ground state.", "Another structure of this formula, one from the Materials Project in space group P31c, lies 40 meV per atom below the crystal."], "on_the_method": {"known_error": "We have no test on magnets or on bands as narrow as its electrons' and holes', whose masses depend strongly on the functional and the U, and whose real carriers often hop as small polarons."}}, "run_times": {"this_property": ["r²SCAN+U single point with band energies, 6 runs (26 atoms, 200 k-points, spin-polarised): from 12 s (bands at 1 k-point) to 72 s (bands at 320 k-points) on 16 vCPUs (AMD EPYC), summing to 3.8 min.", "BoltzTraP2, band interpolation and Boltzmann transport (26 atoms, 14 bands, 221 irreducible k-points): 8 s on 4 vCPUs (AMD EPYC).", "Together these used 61 vCPU-minutes."]}}